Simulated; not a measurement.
{"formula": "BaBi2O6", "space_group": "P-31m", "property": "point defect", "of": {"defect": "interstitial Bi"}, "method": {"name": "DD-RSH-CAM supercell at one k-point, with the atoms held where r²SCAN left them after a search in PBEsol, and corrected for its size", "program": "VASP 6.6.1, with our DFT code for the band gap and the permittivities, and pydefect 0.10.1 for the correction", "known_error": "This sort of defect wasn't checked systematically, but donors' levels deeper than 0.1 eV were 0.4 eV from measured ones on average, and anion vacancies' 0.2 eV."}, "notes": ["Charges from +5 to +1 were calculated, in a supercell of 54 atoms whose images lie 9.7 Å apart. There, at one mean-value k-point, away from Γ, VASP relaxed 19 defect structures with PBEsol, and then, with r²SCAN, the best at each charge that the defect held. A relaxation stops, often at its first step in the second functional, once it is predicted to gain under 4 meV more in the first or 8 meV in the second, and that gain is counted. One that runs out of steps may have up to 50 meV left. The size correction (after Kumagai and Oba) uses a static permittivity of 8.3 to 13.0 by axis.", "Only its likeliest places were calculated, so a lower one may have been missed. Only the nearest neighbours are listed, so longer bonds may be left out.", "In our tests on nine oxides of Zn, Cd or main-group metals, DD-RSH-CAM's gap was always wider than the measured one, by 0.7 eV on average. So this gap may be too wide, and levels may lie nearer one edge or both than is given.", "The remaining notes are on the crystal's structure and ground state.", "The gap in r²SCAN is typically 20 to 30% too narrow, by our tests."], "caution": "Some of these results are doubtful; see the notes after them.", "values": {"host_band_gap_eV": 4.19, "stable_charges": null, "transition_levels": [{"charges": "+5/+3", "above_valence_band_eV": null, "below_conduction_band_eV": null}, {"charges": "+3/+1", "above_valence_band_eV": 3.14, "below_conduction_band_eV": 1.05}, {"charges": "+1/0", "above_valence_band_eV": null, "below_conduction_band_eV": null}]}, "structure": {"cell": {"a": 5.606, "c": 5.779}, "sites": [["Ba", "1a", 0, 0, 0], ["Bi", "2d", "1/3", "2/3", 0.5], ["O", "6k", 0.3805, 0, 0.295]], "relaxed_in": "r²SCAN", "starting_structure": "a calculated one, made by putting other elements into a structure from the Materials Project or the Crystallography Open Database and relaxing it with the learned potential PET-OMat"}, "ground_state": {"method": "r²SCAN", "program": "our DFT code", "energy_above_hull_meV_per_atom": 0, "magnetic_order": "none"}, "notes_on_the_results": {"notes": ["VASP then ran DD-RSH-CAM on five of the defect's structures and on the perfect cell, with the atoms held. Those are the states that were stable in r²SCAN or might become so, and the hybrid hasn't tested any other charge. The valence-band top is the perfect cell's highest level, moved by r²SCAN's step from its k-point to the true top, and the gap of 4.2 eV is DD-RSH-CAM's by our DFT code. These values leave out spin–orbit coupling, which widens the ground state's gap by 0.03 eV. DD-RSH-CAM's share of exact exchange falls from 100% at short range to 25% at long range, which is the inverse of the crystal's electronic permittivity, and is half way between at 0.4 Å.", "The study in r²SCAN has these doubts. At a charge of +5, but for the move of the valence-band top to HSE06's, holes are bound hardly more deeply than in the perfect crystal, if at all, and may lie on the host. So that charge isn't counted. Whether a charge more positive than +3 is stable isn't known, since that turns on an energy that this method can't give. No charge more negative than +1 was calculated. The defect may rearrange again to take more carriers, so which of those are stable isn't known. The hybrid ran only on its structures, so a level beside a charge of +5 and 0 isn't settled here either.", "As the Fermi level rises through the gap, the defect's charge seems to go from +5 to +3, then +1, then 0. (+5/+3) isn't settled, and came out 1.54 eV above the valence-band top and 2.64 eV below the conduction-band bottom. It takes more than one electron at once (negative U), and there the charge +4 lies 0.38 eV higher. (+3/+1) lies 3.14 eV above the valence-band top and 1.05 eV below the conduction-band bottom. It takes more than one electron at once, but there the charge +2 lies 0.05 eV higher, so near that a negative U isn't shown. (+1/0) isn't settled: at a charge of 0, its electron might trap itself in so polar a crystal, and no distortion that would trap it was calculated. It isn't known whether the defect can turn negative.", "Counting from the valence-band top, the study from r²SCAN's energies, in HSE06's gap of 2.8 eV, has (+5/+3) at 0.74 eV; (+3/+1) at 2.18 eV; (+1/0) not settled. That puts (+5/+3) 2.08 eV and (+3/+1) 0.64 eV below HSE06's conduction-band bottom. Not all of that study's levels are settled.", "At a charge of +3, it has 6 O at 2.36 Å. At a charge of +1, it has 3 O at 2.18 Å, and one Bi atom has moved 0.8 Å away from it. At a charge of +5, it has 6 O at 2.18 Å.", "At a charge of +5, DD-RSH-CAM leaves a force of 1.3 eV/Å, net of any in the perfect cell, on an atom, so that state might gain up to some tenths of an eV by relaxing.", "At a charge of +5 and +3 at least one starting structure didn't settle, or rearranged the whole cell, and is left out. At a charge of +5 the correction for the cell's size is 4.1 eV. It takes the charge as a point, and hasn't been tested here at so high a charge, so what rests on that state is less sure than usual.", "The remaining notes are on the crystal's structure and ground state.", "Learned potentials relaxed some other structures of this formula and put them higher, and DFT didn't calculate them, so one may still be lower."]}, "run_times": {"this_property": ["Our DFT code, r²SCAN DFPT permittivity and Born charges with their ground state (9 atoms, 5×5×5 k-mesh, further k-points of its own for the field's response): 10 s on 16 vCPUs (AMD EPYC).", "Our DFT code, RPA@r²SCAN dielectric matrix at one q-point with its ground state (9 atoms, 3 k-points, 656 empty bands, 150 eV screening cutoff): 9 s on 16 vCPUs (AMD EPYC).", "Our DFT code, DD-RSH-CAM single point (9 atoms, 4×4×4 k-mesh): 13 s on 16 vCPUs (AMD EPYC).", "Our DFT code, DD-RSH-CAM's screened stand-in single point with band energies (9 atoms, 4×4×4 k-mesh, bands at 2 k-points): 24 s on 16 vCPUs (AMD EPYC).", "Our DFT code, HSE06 single point with band energies (9 atoms, 4×4×4 k-mesh, bands at 2 k-points): 25 s on 16 vCPUs (AMD EPYC).", "Our DFT code, r²SCAN single point with band energies (9 atoms, 5×5×5 k-mesh, bands at 4 k-points): 10 s on 4 vCPUs (AMD EPYC).", "Our DFT code, r²SCAN DFPT Γ-point phonons, permittivity and Born charges with their ground state (9 atoms, 5×5×5 k-mesh, further k-points of its own for the field's response): 27 s on 16 vCPUs (AMD EPYC).", "pydefect, finite-size charge corrections, 29 runs: 2 to 3 s each on 4 vCPUs, summing to 62 s.", "Its runs, timed or not, include those on the perfect crystal, and the semilocal search for the defect's structures."]}}